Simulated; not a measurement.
{"formula": "Sc3CoSn3", "space_group": "C2/m", "property": "orbital make-up of the electronic states", "method": {"name": "r²SCAN, with Löwdin's projections of the states", "program": "our DFT code", "known_error": "In our tests on 61 crystals, our DFT code and VASP agreed within 0.05 eV on a centre and 1 point on a share nine times in ten, but another choice of orbitals often changes a share by 10 to 60% of itself, and typically moves a centre by 0.1 eV, or by 0.3 for an early metal's d and 0.7 for a metal's p."}, "notes": ["Our DFT code projects the states on free atoms' orbitals, made orthogonal by Löwdin's method, and our own script averages over energy, so counts and shares are approximate.", "A shell's centre is the mean energy of the middle 80% of its filled states, over all its element's atoms, and its marks are the means around their 10% and 90% points. Its count includes its share of the bonds, so a formally empty shell has one too.", "Energies are from the Fermi level, and states are counted down to −12 eV, or −17 for Sc 3d, Sn 5s and Sn 5p. A shell may have gaps between its marks, so its centre is a mean and needn't be a level. Weight in a distant band can pull a mark far out, and the centre too.", "Densities of states are of both spins, and are converged to about 5%, except beside narrow peaks and in dips. Those at the Fermi level are averaged over about 0.1 eV, so beside a steep edge they take in its tail.", "The rest of the states lies in shells that aren't named, such as most elements' outer s, or in no orbital, as between the atoms. Most metals' empty p shells aren't projected on, so their neighbours' counts and shares take in part of that weight.", "The d shell of Sc is wide enough to take in part of the neighbours' states, so its weight in the filled states and at the Fermi level can be too high.", "These states are calculated without spin–orbit coupling, which would split Sn 5p.", "The remaining notes are on the crystal's structure and ground state.", "r²SCAN puts the magnetic metals Cr, Fe and Co too low in energy beside many of their compounds, so one that has been made can seem unstable, most of all where that element is among its competing phases.", "r²SCAN can give a metal moments that are too large, or that the real one lacks, and can choose the wrong order."], "values": {"filled_shells": {"Sc 3d": {"electrons_per_atom": 1.9, "centre_eV": -1.64, "lower_mark_eV": -5.3, "upper_mark_eV": -0.2}, "Co 3d": {"electrons_per_atom": 7.9, "centre_eV": -1.77, "lower_mark_eV": -3.1, "upper_mark_eV": -0.6}, "Sn 5s": {"electrons_per_atom": 1.4, "centre_eV": -7.83, "lower_mark_eV": -9.7, "upper_mark_eV": -4.2}, "Sn 5p": {"electrons_per_atom": 3.2, "centre_eV": -2.8, "lower_mark_eV": -5.8, "upper_mark_eV": -1.0}}, "states_at_the_fermi_level_per_eV_per_atom": 0.63, "mean_states_per_eV_per_atom_in_ranges_from_the_fermi_level": {"−1.5 to 0 eV": 0.82, "−0.3 to 0 eV": 0.68, "0 to 0.3 eV": 0.71, "0 to 1.5 eV": 0.68}, "shares_at_the_fermi_level_percent": {"Sc 3d": 55, "Co 3d": 20, "Sn 5p": 17, "Sn 5s": 1, "the rest": 7}, "states_at_the_fermi_level_per_eV_per_atom_of_its_element": {"Sc 3d": 0.8, "Co 3d": 0.89, "Sn 5s": 0.016, "Sn 5p": 0.26}}, "structure": {"cell": {"a": 10.57, "b": 4.194, "c": 14.272, "beta": 108.55}, "sites": [["Sc", "4i", 0.0261, 0, 0.3829], ["Sc", "4i", 0.0969, 0, 0.9227], ["Sc", "4i", 0.2283, 0, 0.2413], ["Co", "4i", 0.2698, 0, 0.6194], ["Sn", "4i", 0.3502, 0, 0.4588], ["Sn", "4i", 0.3683, 0, 0.9218], ["Sn", "4i", 0.4906, 0, 0.7656]], "relaxed_in": "r²SCAN", "starting_structure": "a guess, made by putting other elements into a known structure and scaling its cell"}, "ground_state": {"method": "r²SCAN", "program": "our DFT code", "energy_above_hull_meV_per_atom": 67, "magnetic_order": "antiferromagnetic"}, "notes_on_the_results": {"notes": ["Within 1.5 eV of the Fermi level the density of states, per eV and atom and averaged over about 0.1 eV, is highest (1.06) at −1.35 eV. Within 1.5 eV of the Fermi level it is lowest (0.54) at +0.40 eV."]}, "run_times": {"this_property": ["Our DFT code, r²SCAN single point with density of states (28 atoms, 105 k-points, 540-point k-mesh for the density of states, spin-polarised): 19 min on 16 vCPUs (Intel Xeon)."]}}